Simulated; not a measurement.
{"formula": "FeTiF6", "space_group": "P-1", "property": "altermagnetism and spin splitting", "method": {"name": "r²SCAN+U (U = 2.5 eV on Fe and 1.4 eV on Ti)", "program": "dft", "known_error": "Its classing of a given order agreed with a second analysis for all 137 antiferromagnets in our tests, so it is as sure as the calculated order and structure."}, "notes": ["These values belong to the calculated collinear order, which may well not be the real one, and another order would have others.", "In the calculated order, spins are opposed in half of the Fe–Fe pairs at 5.19 Å and in all at 5.23 Å. The real crystal's pattern can be another.", "The remaining notes are on the crystal's structure and ground state.", "In our tests on five chlorides and bromides, the gap in r²SCAN with a U was up to 1.5 eV too narrow. We have tested no fluoride, whose gap may be several eV too narrow.", "r²SCAN+U can choose the wrong magnetic order, or give one to a crystal that really has none.", "With a U, an order of the d orbitals can distort a crystal far more than it really does."], "values": {"is_altermagnet": false, "largest_spin_moment_within_a_sphere_μB": 3.48}, "structure": {"cell": {"a": 5.184, "b": 5.191, "c": 5.481, "alpha": 90.61, "beta": 118.04, "gamma": 119.42}, "sites": [["Fe", "1a", 0, 0, 0], ["Ti", "1g", 0, 0.5, 0.5], ["F", "2i", 0.1026, 0.8451, 0.7399], ["F", "2i", 0.1081, 0.7374, 0.267], ["F", "2i", 0.471, 0.6286, 0.7366]], "relaxed_in": "r²SCAN+U (U = 2.5 eV on Fe and 1.4 eV on Ti)", "starting_structure": "a calculated one, made by putting other elements into a structure from the Materials Project or the Crystallography Open Database and relaxing it with the learned potential PET-OMat"}, "ground_state": {"method": "r²SCAN+U", "program": "dft", "energy_above_hull_meV_per_atom": 0, "magnetic_order": "antiferromagnetic"}, "notes_on_the_results": {"notes": ["It isn't an altermagnet, since a translation takes one spin's atoms to the other's, which makes the two spins' bands the same at every k-point. None of the orders that were searched is one.", "The remaining notes are on the crystal's structure and ground state.", "The crystal's relaxation began in space group R-3 with 8 atoms in the primitive cell, and didn't keep that symmetry."]}}